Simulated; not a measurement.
{"formula": "CaPtGa2", "space_group": "Cmcm", "property": "orbital make-up of the electronic states", "method": {"name": "r²SCAN, with Löwdin's projections of the states", "program": "our DFT code", "known_error": "In our tests on 61 crystals, our DFT code and VASP agreed within 0.05 eV on a centre and 1 point on a share nine times in ten, but another choice of orbitals often changes a share by 10 to 60% of itself, and typically moves a centre by 0.1 eV, or by 0.3 for an early metal's d and 0.7 for a metal's p."}, "notes": ["Our DFT code projects the states on free atoms' orbitals, made orthogonal by Löwdin's method, and our own script averages over energy, so counts and shares are approximate.", "A shell's centre is the mean energy of the middle 80% of its filled states, over all its element's atoms, and its marks are the means around their 10% and 90% points. Its count includes its share of the bonds, so a formally empty shell has one too.", "Energies are from the Fermi level, and states are counted down to −12 eV, or −17 for Ga 4s and Ga 4p. A shell may have gaps between its marks, so its centre is a mean and needn't be a level. Weight in a distant band can pull a mark far out, and the centre too.", "Densities of states are of both spins, and are converged to about 5%, except beside narrow peaks and in dips. Those at the Fermi level are averaged over about 0.1 eV, so beside a steep edge they take in its tail.", "The rest of the states lies in shells that aren't named, such as most elements' outer s, or in no orbital, as between the atoms. Most metals' empty p shells aren't projected on, so their neighbours' counts and shares take in part of that weight.", "The empty d shell of Ca is projected on for the shares, and not for the counts.", "The d shell of Ca is wide enough to take in part of the neighbours' states, so its weight at the Fermi level can be too high.", "These states are calculated without spin–orbit coupling, which would split Pt 5d."], "structure": {"cell": {"a": 4.269, "b": 10.27, "c": 6.948}, "sites": [["Ca", "4c", 0, 0.0722, 0.25], ["Pt", "4c", 0, 0.7897, 0.25], ["Ga", "8f", 0, 0.3558, 0.0555]], "relaxed_in": "r²SCAN", "starting_structure": "a calculated one from the Materials Cloud three-dimensional crystals database, as copied in the data set Massive Atomic Diversity"}, "values": {"filled_shells": {"Pt 5d": {"electrons_per_atom": 9.0, "centre_eV": -3.67, "lower_mark_eV": -5.2, "upper_mark_eV": -2.1}, "Ga 4s": {"electrons_per_atom": 1.3, "centre_eV": -6.43, "lower_mark_eV": -9.1, "upper_mark_eV": -1.7}, "Ga 4p": {"electrons_per_atom": 2.4, "centre_eV": -3.04, "lower_mark_eV": -7.2, "upper_mark_eV": -0.4}}, "states_at_the_fermi_level_per_eV_per_atom": 0.42, "mean_states_per_eV_per_atom_in_ranges_from_the_fermi_level": {"−1.5 to 0 eV": 0.42, "−0.3 to 0 eV": 0.42, "0 to 0.3 eV": 0.39, "0 to 1.5 eV": 0.29}, "shares_at_the_fermi_level_percent": {"Ga 4p": 52, "Ca 3d": 20, "Pt 5d": 13, "Ga 4s": 7, "the rest": 8}, "states_at_the_fermi_level_per_eV_per_atom_of_its_element": {"Ca 3d": 0.34, "Pt 5d": 0.23, "Ga 4s": 0.055, "Ga 4p": 0.43}}, "ground_state": {"method": "r²SCAN", "program": "our DFT code", "energy_above_hull_meV_per_atom": 0, "magnetic_order": "none"}, "notes_on_the_results": {"notes": ["Within 1.5 eV of the Fermi level the density of states, per eV and atom and averaged over about 0.1 eV, is highest (0.58) at −0.85 eV. It stays above half of that from −1.28 to +0.62 eV. Within 1.5 eV of the Fermi level it is lowest (0.23) at +1.15 eV."]}, "run_times": {"this_property": ["Our DFT code, r²SCAN single point with density of states, 2 runs (8 atoms, 405 k-points, 2,890-point k-mesh for the density of states): 32 to 62 s each on 16 vCPUs.", "Of these, the runs added for the analysis of the shells used 8.5 vCPU-minutes.", "Of these, the runs added for the analysis of the Fermi level used 17 vCPU-minutes."]}}